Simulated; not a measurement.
{"formula": "KCoIrSe3", "space_group": "P2_1/m", "property": "effective masses", "method": {"name": "r²SCAN without spin–orbit coupling or phonons, as the bare bands' conductivity masses, averaged over each edge's carriers at 300 K", "program": "The DFT code and BoltzTraP2 26.3.1"}, "notes": ["A carrier's mass is the harmonic mean over directions.", "The distance to the next band is the least at one k-point, among the states within 0.1 eV of the edge.", "The masses are averaged over magnetic domains.", "Spin–orbit coupling on its heavy atoms can change the masses markedly.", "The moments are held in their order, which a real crystal may have lost at 300 K. Another order, even of nearly the same energy, can halve or double a heavy mass.", "Values are capped at 50 mₑ. A heavier mass is only rough, and the interpolation's noise can make it far too light.", "The remaining notes are on the crystal's structure and ground state.", "r²SCAN's large moments can open a gap in a chalcogenide or pnictide of Fe, Co or Ni that is really a metal, as FeSe is, though a real gap may also be over twice as wide.", "r²SCAN can choose the wrong magnetic order, or give one to a crystal that really has none."], "caution": "Some of these results are doubtful; see the notes after them.", "structure": {"cell": {"a": 8.296, "b": 3.796, "c": 9.549, "beta": 113.92}, "sites": [["K", "2e", 0.2381, 0.25, 0.2626], ["Co", "2e", 0.0843, 0.25, 0.6037], ["Ir", "2e", 0.6769, 0.25, 0.1557], ["Se", "2e", 0.124, 0.25, 0.8623], ["Se", "2e", 0.5306, 0.25, 0.8713], ["Se", "2e", 0.7664, 0.25, 0.4476]], "relaxed_in": "r²SCAN", "starting_structure": "a calculated one from the Alexandria database"}, "values": {"electron_mass_mₑ": 7.9, "electron_masses_by_direction_mₑ": {"along [101]": 3.1, "along b": 23, "at 8° from [10−1]": "over 50"}, "electron_density_of_states_mass_mₑ": 9.3, "effective_density_of_conduction_states_at_300_K_per_cm3": 7.1e+20, "distance_to_the_next_conduction_band_of_its_spin_eV": 0.08, "hole_mass_mₑ": 5.5, "hole_masses_by_direction_mₑ": {"along [101]": 2.5, "along b": 8.3, "at 9° from [10−1]": 35}, "hole_density_of_states_mass_mₑ": 8.8, "effective_density_of_valence_states_at_300_K_per_cm3": 6.5e+20, "distance_to_the_next_valence_band_of_its_spin_eV": 0.12}, "ground_state": {"method": "r²SCAN", "program": "dft", "energy_above_hull_meV_per_atom": 27, "magnetic_order": "antiferromagnetic"}, "notes_on_the_results": {"notes": ["Electrons: 3.12 mₑ along [101], 22.8 along b and 59 at 8° from [10−1], with a harmonic mean of 7.87. Their density-of-states mass, with all bands and valleys, is 9.25 mₑ. At the edge's own wavevector, the next band of its spin lies 0.26 eV higher. Among the states within 0.1 eV of the edge, that vertical distance falls to about 0.08 eV.", "The gap of these bands, 0.73 eV, is well under HSE06's, 1.90, but HSE06 can overstate the gaps of such compounds, so either may be the nearer.", "The magnetic cell is twice as large as the crystal's primitive cell. That folds the bands, so the next band can be the same one, brought from another wavevector.", "The remaining notes are on the crystal's structure and ground state.", "In its magnetic order, a distortion strains the crystal by up to 0.6% and shifts atoms by up to 0.08 Å, which is averaged out in the structure that is given."], "on_the_method": {"known_error": "We have no test on magnets or on bands as narrow as its electrons' and holes', whose masses depend strongly on the functional, and whose real carriers often hop as small polarons."}}, "run_times": {"this_property": ["r²SCAN single point with band energies, 6 runs (24 atoms, 72 k-points, spin-polarised): from 1.8 min (bands at 61 k-points) to 9.5 min (bands at 320 k-points) on 16 vCPUs (Intel Xeon), summing to 27 min.", "BoltzTraP2, band interpolation and Boltzmann transport (24 atoms, 18 bands, 474 irreducible k-points): 8 s on 4 vCPUs (AMD EPYC).", "Together these used 7.2 vCPU-hours."]}}